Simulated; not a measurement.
{"step": "MoO2Br2* + H* → MoO2Br* + HBr*", "covered_by": "H*, 9 in the cell, or 7.3 a nm²", "face": "tetragonal MoSi₂(112)", "about": "Part of a network of reactions for the thermal atomic layer deposition of MoSi2 on itself. The slab was cut from the crystal at rev-vdW-DF2's lattice (a = 3.215, c = 7.867 Å), and is 8.3 Å thick, with its lowest 57% of atoms held and Si outermost. In rev-vdW-DF2 it had the lowest surface energy of 19 endings of 9 low-index faces that aren't polar, each in its smallest cell, at chemical potentials midway between those of the film's equilibria with its two neighbouring solids. In rev-vdW-DF2's tests of this slab with Cl, CO and an adatom, a finer k-mesh than the energies' moved an energy of adsorption by up to 0.02 eV (1.8%), a wider cell (where the site was the same) by 0.03 eV (2.3%), and more held layers by 0.09 eV (7.4%), where the percentages are of those energies' mean size. Its outer atoms shift off their symmetric places, in patterns that lie within 0.02 eV a cell of one another. The film is taken to be this form of the crystal, though it may grow in another, or be amorphous.", "method": "Plane-wave PAW DFT in our DFT code. rev-vdW-DF2 made the structures and vibrations, from starts that learned potentials proposed, and r²SCAN+rVV10, optB88-vdW and RPBE are single points on those structures. optB88-vdW is close kin to rev-vdW-DF2, so their agreement shows little. RPBE has no dispersion, so it binds large fragments too weakly, to the slab and to each other. A star marks what is adsorbed. Energies are electronic, with no zero-point energy unless they say so. PET-MAD ran with D3 dispersion. The slab is Mo24Si60, with its lowest 48 atoms held, in a cell of 1.24 nm² by 25 Å, with a dipole correction. Its k-mesh is 2×2 shifted for structures and 3×3 for energies, which are extrapolated from a Gaussian smearing of 0.2 eV. Each energy had a search for lower electronic states. rev-vdW-DF2's also tested for a magnet, and the other methods have spin only where it found one. In a bond or a structure the slab's atoms are marked (s) and the layer's (l), and z is from the slab's highest atom under the layer alone. Atoms count as bonded within 1.22 times the sum of their covalent radii plus 0.1 Å, and hollows of different stacking aren't told apart. Wavenumbers are with the slab held still, so by the reduced mass the stretch of a bond to one of its atoms is too low, by up to about half where that atom is much the lighter. The layer is held still too, so the stretch of a heavy atom's bond to one of its light atoms can be several times too low. The layer's copies are spectators, and whatever the equation names is added to them. Every structure has that same count, which stay whole on the slab but are arranged anew, and its energy is taken against the layer alone, as its own search arranged it, which needn't be the lowest way. What is added can squeeze the spectators into the rest of a small cell, which can cost more than on a wide face at this coverage. Only a metal atom that is added, bare or in a complex, may bond to spectators, and not if one of its ligands is their like. Any other bond to one counts as another species, and so as another step. Whether such a layer would form, or last at a process's temperature, isn't tested here. Each reactant and product is at its lowest found, in a cell of its own with the whole layer. But MoO2Br2* was sought by landing the free molecule, so a lower form may lie behind a barrier. A path may pass through such a form, and the values still count from the given one.", "the_layer_alone_in_rev-vdW-DF2": {"copies_by_their_bonds": {"H to 1 Si": 6, "H to 1 Mo and 1 Si": 3}}, "search": "The learned potential PET-MAD began 18 scans and 40 guesses with the bonds half made, tried tops in 80 further arrangements of the spectators, and refined the lowest. A further search put DFT's top on the clean face among the spectators. Another search began from a low pose of MoO2Br2* that DFT had relaxed. DFT tried only the lowest few paths, and a lower one may exist. Moves between sites, of the spectators too, are taken to be faster than the step.", "known_errors": ["Against 15 barriers of small molecules on Ru, Rh, Ir and NiAl, derived from measurements (three are those of functionals that match molecular beams, one of them RPBE), the mean absolute error was 0.41 eV (46% of the mean size) in rev-vdW-DF2, 0.50 (55%) in r²SCAN+rVV10, 0.35 (39%) in optB88-vdW and 0.16 (18%) in RPBE. On average rev-vdW-DF2 put the 7 from the gas 0.56 eV (77%) too low, the 5 splittings on the surface 0.29 eV (31%) too low and the 3 recombinations 0.28 eV (22%) too high. In rev-vdW-DF2, 29 differences between them of over 0.2 eV (0.87 on average) were 58% off, and 86% had the right sign. So rev-vdW-DF2 missed our pass mark (0.2 eV and 25%, with differences under 50% off and 85% right in sign). RPBE met it. Trends between faces are barely tested. No measured case had a halogen, a precursor or a large ligand, or was on Mo or a silicide.", "In all 26 whole reactions that were checked against tabulated enthalpies (of metal halides, carbonyls and RuO₄), all four methods put the way from the gaseous precursor to the film too far uphill, by a mean 1.6 to 1.9 eV a molecule (47% to 57% of the mean size). Their spread doesn't show this error, and how it's shared among the steps is unknown.", "That check is of clean faces. Among spectators only two values were checked, water's binding among O on Ru and CO's barrier to burning among O on Rh (with 0.44 of a layer, against the measured 0.5), and the mean absolute error was 0.18 eV (20% of the mean size) in rev-vdW-DF2, 0.33 (37%) in r²SCAN+rVV10, 0.18 (21%) in optB88-vdW and 0.27 (30%) in RPBE. These are too few for a pass.", "A lower arrangement may exist. A fragment that is no step's reactant has seldom had such a start.", "Of 161 random states and tops on covered faces, a search twice as long from another seed found one lower by over 0.1 eV for 29 (18%), by 1.12 eV at most, and only a higher one for 25. It found one for 1 of the 2 that had none.", "In 14 random cases with no spin in the narrower cells, VASP's r²SCAN+rVV10 gave the saddles' heights over their two ends within 0.008 eV of this program's on average (1.0% of their mean size), and 0.04 eV at worst."], "outcome": "The top is a saddle that was converged on DFT's forces, with a negative curvature along its mode. DFT relaxations from its two sides gave the structures before and after it. Those could stop at 0.05 eV/Å, so either may be a shelf and no true minimum.", "top_above_the_reactants_eV": {"covered": {"rev-vdW-DF2": 1.4, "r²SCAN+rVV10": 1.56, "optB88-vdW": 1.36, "RPBE": 1.07, "range": "0.49 eV, 36% of their mean size (0.20 eV without RPBE)"}, "clean": {"rev-vdW-DF2": 1.26, "r²SCAN+rVV10": 1.36, "optB88-vdW": 1.29, "RPBE": 1.15}}, "rise_of_the_top_from_the_clean_face_eV": {"rev-vdW-DF2": 0.52, "r²SCAN+rVV10": 0.41, "optB88-vdW": 0.55, "RPBE": 0.79, "range": "0.38 eV, 67% of their mean size (0.14 eV without RPBE)", "signs": "agree"}, "rates": {"about": "By transition-state theory, at kT/h over the highest in free energy of the top and the two sides, with no tunnelling, diffusion or count of equivalent paths. Where two fragments meet, a constant is per site, and is to be multiplied by both coverages. The adsorbate's atoms vibrate harmonically on a rigid slab, with imaginary modes and those under 50 cm⁻¹ raised to that, which understates the entropy of what is loosely bound. They leave out the layer's own vibrations and the entropy of its arrangements. The products apart have no energy here, so no rise to them is counted.", "°C": [200, 300, 400], "forward": {"rev-vdW-DF2_zero_point_change_to_the_top_eV": -0.06, "rev-vdW-DF2_prefactor_over_the_top_at_300_°C_per_s": "9.8e+13", "log10_rate_constant_per_s": {"rev-vdW-DF2": [-0.4, 2.2, 4.0], "r²SCAN+rVV10": [-2.1, 0.8, 2.8], "optB88-vdW": [0.1, 2.6, 4.4], "RPBE": [3.1, 5.1, 6.5], "range": [5.2, 4.3, 3.7], "range_without_RPBE": [2.2, 1.8, 1.6]}}}, "in_rev-vdW-DF2": {"apart": {"MoO2Br2*": "Mo to 2 Mo and 5 Si; Br to 1 Si; O to 1 Mo and 1 Si; O to 2 Si", "H*": "H to 1 Si"}, "along_the_path": {"before": {"eV_against_the_top_on_the_structures_mesh": -1.1, "parting_Mo1–Br2_Å": 2.57, "forming_Br2–H6_Å": 2.62, "bonded": "Mo to 2 Mo and 5 Si; Br to 1 Si; O to 1 Mo and 1 Si; O to 2 Si; H to 1 Si"}, "top": {"eV_against_the_top_on_the_structures_mesh": 0.0, "parting_Mo1–Br2_Å": 5.01, "forming_Br2–H6_Å": 1.44, "bonded": "Mo to 2 Mo and 5 Si; Br to 1 Si; O to 1 Mo and 1 Si; O to 2 Si"}, "after": {"eV_against_the_top_on_the_structures_mesh": -0.09, "parting_Mo1–Br2_Å": 6.03, "forming_Br2–H6_Å": 1.44, "bonded": "Mo to 2 Mo and 5 Si; Br to 1 Si; O to 1 Mo and 1 Si; O to 2 Si"}}, "at_the_top": {"bonds_to_the_slab_Å": {"Mo1–Si(s)": [2.45, 2.48, 2.52, 2.61, 2.93], "Mo1–Mo(s)": [3.01, 3.17], "Br3–Si(s)": [2.48], "O4–Si(s)": [1.75], "O4–Mo(s)": [2.16], "O5–Si(s)": [1.76, 1.77]}, "own_bonds_Å": {"Mo1–Br3": 2.69, "Mo1–O4": 2.0, "Mo1–O5": 2.25, "Br2–H6": 1.44}, "bader_charge_e": -2.65, "bader_charges_e": {"Mo1": 0.7, "Br2": -0.13, "Br3": -0.49, "O4": -1.3, "O5": -1.54, "H6": 0.11}, "work_function_eV": {"the_layer_alone": 4.85, "with_it": 5.06}, "wavenumbers_cm-1": "16i 29 30 50 67 92 131 158 197 210 228 305 341 480 519 546 619 2409", "to_the_nearest_spectators_Å": ["O5–H(l) 2.57", "Br2–H(l) 3.13", "Br2–H(l) 3.14"], "structure_Å": "Mo1 0.00 0.00 0.48; Br2 2.58 3.06 3.49; Br3 -1.64 1.22 2.23; O4 1.23 -1.58 0.40; O5 -1.14 -1.81 1.19; H6 1.89 2.44 2.39; Si(s) -0.08 0.00 -1.97; Mo(s) 2.33 -0.75 -1.26; Mo(s) -0.83 2.43 -1.37; Si(s) -1.75 -1.68 -0.48; Si(s) 1.51 1.73 -0.55; Si(s) 0.14 -2.92 0.70; Si(s) -2.27 0.78 -0.13; H(l) 0.61 -3.51 1.99; H(l) 0.47 4.24 1.50; H(l) 3.90 1.02 1.50"}}, "notes": ["On the clean face, the Mo–Br distance is already 3.33 Å in the minimum before the saddle, which is past what counts as a bond."], "doubts": ["Some of these results are doubtful; see the notes after them."], "notes_on_the_results": {"doubts": ["MoO2Br2*, with the layer, moves an atom of the slab by about 1.28 Å, so it doesn't simply lie on the face as that was cut.", "In rev-vdW-DF2 3 of 5 starts of MoO2Br2* on the clean face didn't stay as they were. The lowest of those became MoO2* + 2 Br*, 1.08 eV below the given state, which may be short-lived.", "The top, with the layer, moves an atom of the slab by about 1.36 Å, so it doesn't simply lie on the face as that was cut."]}, "run_times": ["a search for a fragment's layers with the learned potential PET-MAD (113 atoms): 2,880 s on 16 vCPUs (AMD EPYC).", "anneals by molecular dynamics, and relaxations with a learned potential, and not DFT (93 atoms): 134 s on one shared H100.", "relaxations with a learned potential, and not DFT (93 atoms): 2 s on one shared H100.", "rev-vdW-DF2 relaxation of a slab in our DFT code, 5 runs (93 atoms): 46 to 270 s each on 16 vCPUs (AMD EPYC, Intel Xeon).", "rev-vdW-DF2 single point on a slab in our DFT code, with a search for lower electronic states, 4 runs (93 to 99 atoms): 22 to 918 s each on 16 vCPUs (AMD EPYC, Intel Xeon).", "a search for a fragment's poses with the learned potential PET-MAD (89 atoms): 1,101 s on 16 vCPUs (AMD EPYC).", "a search for a step's saddles with the learned potential PET-MAD, 4 runs (90 to 99 atoms): 530 to 3,020 s each on 16 vCPUs (AMD EPYC).", "a search for a fragment's poses among spectators with the learned potential PET-MAD (98 atoms): 744 s on 16 vCPUs (AMD EPYC).", "rev-vdW-DF2 search for a saddle and its ends in our DFT code, with the learned potential PET-MAD choosing the steps, 5 runs (99 atoms): 399 to 2,079 s each on 16 vCPUs (AMD EPYC, Intel Xeon).", "r²SCAN+rVV10 single point on a slab in our DFT code, with a search for lower electronic states, 2 runs (93 to 99 atoms): 89 to 157 s each on 16 vCPUs (AMD EPYC).", "optB88-vdW single point on a slab in our DFT code, with a search for lower electronic states, 2 runs (93 to 99 atoms): 42 to 43 s each on 16 vCPUs (AMD EPYC).", "RPBE single point on a slab in our DFT code, with a search for lower electronic states, 2 runs (93 to 99 atoms): 32 to 88 s each on 16 vCPUs (AMD EPYC, Intel Xeon).", "rev-vdW-DF2 force constants of an adsorbate by finite differences in our DFT code (99 atoms): 539 s on 16 vCPUs (Intel Xeon)."]}